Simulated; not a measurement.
{"material": "amorphous SiO₂/largely crystalline HfO₂ with an oxide layer of 75% Ta and 25% Pr", "family": "dipole layers between amorphous silica and largely crystalline hafnia", "design": {"dopant": "Pr", "codopant": "Ta", "share": 75}, "added_cations_1e14_per_cm2": {"Pr": 1.81, "Ta": 5.44}, "method": "Learned potentials made this structure. NEP89 quenched the two films, and PET-MAD relaxed them, and then, with every mass set to 25 u, melted the middle of the stack at 5000 K, held it at 3200 K for 4.5 ps, cooled it to 1400 K in 9 ps and then to 100 K, and relaxed it. r²SCAN in our DFT code at 500 eV (PAW, Γ point, dipole correction) then relaxed it for up to 12 steps, towards 0.12 eV/Å. Atoms tagged 0 stayed where the potentials put them, and those tagged 2 moved as one body. The undoped stacks' and crystalline oxides' values were calculated beforehand in our DFT code, with the same PAW files. A threshold shift is the vacuum step of a blank, which is the same stack with a layer of HfO₂, less this stack's. The learned potential is poor for open 4f shells, so it melted La in place of Pr, and only the DFT relaxation tells the two apart. There Pr is trivalent, with its 4f electrons held in the core, so their levels are left out of the gap.", "check_against_measurements": "This method missed its check: for six elements, differences between mean shifts were 0.32 V off, where 0.25 was allowed and predicting no change gives 0.44. That supports a large change's direction, and not its size. The other quantities are unchecked. No measured shift was compared for Pr.", "limits": "There is no silicon channel, gate metal or fixed charge, and the layer was put at the interface by hand. The potentials have no explicit long-range electrostatics. PET-MAD's energies favour large dipoles more than r²SCAN's do, so it probably exaggerates differences between layers. The slab's free faces can set its gap. The melt's height is fixed by an assumed volume for each oxide, which the added thickness mostly repeats.", "note": "This is one small glass. Its step scatters from glass to glass by 0.6 to 1.2 V, depending on the layer, so only the mean of many is a prediction. A state's shares are as our DFT code divides it among the atoms, and another division would give other shares.", "caution": "Some of these results are doubtful; see the notes after them.", "zero_of_the_shifts": "The blank only adds HfO₂ to HfO₂, which should shift nothing, yet its vacuum step lies 0.26 ± 0.05 V from that of the stack with no layer, for an unknown cause. So the zero of these shifts is unsure by about that much, and those from the blank were mostly more negative than the measured ones. This layer's mean shift is negative from the blank and positive from the stack with no layer, so the calculation doesn't show which way it moves a threshold.", "threshold_shift_of_all_cells_V": {"mean": -0.26, "standard_error": 0.074, "cells": 127, "mean_from_the_stack_with_no_layer": 0.009}, "r2SCAN": {"vacuum_step_hafnia_less_silica_eV": -1.65, "slab_gap_eV": 3.943, "highest_filled_state_shares": {"O": 0.95, "Si": 0.03, "Hf": 0.0, "Pr": 0.01, "Ta": 0.01}, "lowest_empty_state_shares": {"O": 0.36, "Si": 0.0, "Hf": 0.15, "Pr": 0.0, "Ta": 0.49}, "threshold_shift_V": 0.699, "largest_force_left_eV_per_angstrom": 0.113, "dopants": {"Pr": {"effective_coordination_number": 4.64, "oxygen_bond_angstrom": 2.352, "share_of_its_oxygens_on_Si": 0.5, "share_of_its_oxygens_on_Hf": 0.4}, "Ta": {"effective_coordination_number": 4.67, "oxygen_bond_angstrom": 1.919, "share_of_its_oxygens_on_Si": 0.07, "share_of_its_oxygens_on_Hf": 0.75}}, "Si_O_Si_bridges": 44, "oxygens_on_one_Si": 8, "O_O_bonds": 0}, "structure_from_the_learned_potentials": {"cell_angstrom": [10.5, 10.5, 30.0], "elements": "O O O O Si O O Si O O O Si O O Si O O Si O O O O O O O O O O Si O Si O Si O O Si O Si O O O O Si O Si O O Si O O Si Si Si O O Si O O O O O Si Si O Si Si O Si Si Si O O O O O O O O O O Hf Hf Hf Hf Hf O Hf O O Hf Hf O O O O O O O O Hf O O O Hf Hf O Hf O O Hf Hf O Hf O O Hf O O O O O O Hf O O Hf Hf Hf O O Hf Hf Hf O Hf O O O O O O O O O O Pr Ta O Ta Ta O O O O O O Ta O O Ta O O O O O O Pr Ta O O", "tags": "01000010101100001000110010110110011101110110101010101000111111100011011021212121222121112212122222112212122111122221211112211211211122221111122111111111111111111111111111", "positions_angstrom": [[1.927, 1.31, 7.801], [8.014, 9.575, 12.622], [3.949, 4.829, 6.029], [0.362, 1.265, 5.68], [1.901, 1.433, 6.168], [4.692, 8.739, 5.545], [6.55, 6.939, 12.301], [2.369, 4.428, 6.159], [1.118, 2.506, 12.462], [0.579, 6.617, 7.603], [0.623, 9.332, 12.282], [4.381, 5.209, 13.019], [9.398, 4.539, 7.38], [5.057, 4.369, 8.23], [8.849, 8.543, 6.225], [2.846, 0.21, 5.653], [2.768, 0.182, 13.758], [0.757, 1.27, 8.917], [10.086, 7.746, 5.504], [2.122, 8.178, 6.024], [9.515, 0.983, 11.565], [8.834, 5.958, 11.768], [7.41, 8.107, 5.592], [7.438, 3.297, 8.606], [4.517, 6.043, 14.43], [5.612, 6.641, 6.839], [4.818, 8.118, 9.922], [2.398, 8.246, 10.789], [5.364, 5.053, 6.799], [0.813, 5.169, 12.175], [4.134, 0.035, 12.915], [6.166, 9.104, 7.663], [8.04, 3.655, 7.129], [0.808, 4.047, 14.541], [10.455, 5.203, 9.687], [8.827, 8.392, 9.399], [9.86, 1.13, 8.112], [10.408, 2.293, 11.415], [4.165, 0.985, 11.61], [0.618, 2.469, 9.952], [2.357, 2.89, 5.606], [8.304, 9.835, 9.937], [7.367, 6.313, 11.097], [6.804, 4.389, 6.318], [1.496, 3.979, 13.118], [1.598, 4.3, 7.615], [6.862, 1.059, 11.343], [5.981, 8.136, 6.356], [5.324, 2.754, 10.146], [1.528, 5.65, 5.405], [5.423, 1.228, 10.599], [9.491, 1.085, 6.525], [6.13, 3.903, 9.372], [8.904, 10.156, 6.074], [3.611, 9.394, 7.851], [0.962, 7.053, 6.086], [5.952, 0.224, 21.013], [10.311, 8.165, 10.05], [7.756, 7.297, 9.88], [1.097, 10.435, 9.836], [6.622, 5.058, 10.377], [8.177, 0.072, 11.391], [3.905, 7.848, 11.261], [8.875, 8.168, 7.799], [4.966, 9.235, 8.742], [0.256, 5.11, 8.118], [4.028, 6.341, 11.836], [10.025, 5.026, 11.222], [3.306, 9.262, 6.252], [0.99, 9.064, 10.708], [5.264, 0.174, 9.414], [8.444, 2.309, 6.305], [2.529, 6.638, 24.533], [9.228, 0.267, 20.874], [2.525, 1.389, 24.536], [4.546, 9.099, 18.853], [6.027, 9.078, 24.592], [2.627, 7.857, 20.467], [4.274, 1.428, 22.582], [5.598, 4.101, 12.951], [9.528, 5.267, 23.062], [4.277, 2.682, 24.166], [0.778, 7.93, 24.164], [2.471, 4.291, 19.28], [7.776, 7.931, 24.163], [9.692, 8.237, 20.401], [0.861, 6.912, 20.51], [0.613, 0.324, 19.168], [7.776, 1.431, 22.581], [0.778, 2.68, 24.164], [0.563, 1.844, 20.448], [2.528, 9.079, 24.595], [4.487, 3.408, 15.27], [0.779, 4.152, 22.776], [0.773, 1.43, 22.58], [2.528, 3.83, 24.593], [9.526, 6.635, 24.534], [7.774, 6.681, 22.579], [7.994, 6.943, 15.541], [7.519, 2.516, 17.187], [6.026, 6.638, 24.534], [9.528, 3.826, 24.587], [3.125, 10.403, 20.885], [2.53, 0.017, 23.067], [9.402, 4.383, 19.13], [6.027, 1.389, 24.536], [6.027, 5.267, 23.063], [6.009, 1.449, 16.219], [4.103, 2.966, 19.056], [7.794, 7.152, 20.441], [4.316, 1.523, 20.504], [7.777, 9.404, 22.776], [6.027, 0.018, 23.066], [9.528, 9.075, 24.587], [6.028, 3.829, 24.59], [7.569, 1.611, 20.394], [4.275, 6.679, 22.577], [5.878, 1.257, 18.776], [5.858, 2.906, 20.88], [0.942, 6.078, 18.675], [7.571, 3.362, 19.114], [4.277, 4.152, 22.776], [4.277, 7.929, 24.164], [2.434, 2.556, 20.659], [4.27, 5.42, 19.206], [7.778, 2.682, 24.164], [4.249, 2.485, 17.04], [5.404, 10.276, 17.5], [4.277, 9.402, 22.777], [2.125, 5.319, 20.955], [5.874, 2.526, 14.211], [4.206, 5.495, 16.334], [9.529, 0.017, 23.064], [0.781, 9.403, 22.777], [2.528, 5.267, 23.064], [7.777, 4.154, 22.775], [5.875, 3.892, 17.452], [6.548, 5.443, 20.718], [7.748, 8.665, 18.756], [7.572, 3.019, 15.077], [9.544, 5.649, 20.816], [9.528, 1.385, 24.536], [0.776, 6.678, 22.579], [8.421, 0.874, 18.446], [0.649, 3.375, 19.011], [6.638, 8.46, 13.911], [4.254, 8.726, 20.626], [9.319, 2.847, 20.625], [9.521, 9.795, 19.098], [1.048, 7.342, 16.912], [10.419, 8.632, 17.843], [0.007, 6.161, 16.131], [9.392, 3.55, 11.524], [3.68, 0.6, 17.062], [1.182, 8.538, 15.358], [3.068, 4.244, 13.03], [7.324, 7.389, 17.202], [6.521, 9.01, 16.381], [9.052, 3.821, 17.128], [5.728, 4.285, 19.475], [2.873, 6.87, 16.765], [10.371, 0.52, 14.644], [5.398, 0.496, 13.811], [5.984, 7.977, 20.837], [5.71, 6.55, 17.176], [2.945, 4.097, 17.178], [9.239, 4.733, 14.896], [1.048, 9.888, 14.052], [8.114, 6.144, 18.596], [4.368, 8.941, 12.464]]}, "structure_after_r2SCAN": {"cell_angstrom": [10.5, 10.5, 30.0], "elements": "O O O O Si O O Si O O O Si O O Si O O Si O O O O O O O O O O Si O Si O Si O O Si O Si O O O O Si O Si O O Si O O Si Si Si O O Si O O O O O Si Si O Si Si O Si Si Si O O O O O O O O O O Hf Hf Hf Hf Hf O Hf O O Hf Hf O O O O O O O O Hf O O O Hf Hf O Hf O O Hf Hf O Hf O O Hf O O O O O O Hf O O Hf Hf Hf O O Hf Hf Hf O Hf O O O O O O O O O O Pr Ta O Ta Ta O O O O O O Ta O O Ta O O O O O O Pr Ta O O", "tags": "01000010101100001000110010110110011101110110101010101000111111100011011021212121222121112212122222112212122111122221211112211211211122221111122111111111111111111111111111", "positions_angstrom": [[1.927, 1.31, 7.801], [8.012, 9.604, 12.601], [3.949, 4.829, 6.029], [0.362, 1.265, 5.68], [1.901, 1.433, 6.168], [4.692, 8.739, 5.545], [6.436, 6.974, 12.265], [2.369, 4.428, 6.159], [1.032, 2.589, 12.451], [0.579, 6.617, 7.603], [0.562, 9.394, 12.26], [4.244, 5.29, 12.999], [9.398, 4.539, 7.38], [5.057, 4.369, 8.23], [8.849, 8.543, 6.225], [2.846, 0.21, 5.653], [2.694, 0.295, 13.702], [0.757, 1.27, 8.917], [10.086, 7.746, 5.504], [2.122, 8.178, 6.024], [9.465, 1.037, 11.523], [8.738, 5.997, 11.75], [7.41, 8.107, 5.592], [7.438, 3.297, 8.606], [4.416, 6.162, 14.385], [5.612, 6.641, 6.839], [4.78, 8.13, 9.922], [2.332, 8.274, 10.76], [5.364, 5.053, 6.799], [0.676, 5.251, 12.202], [4.05, 0.088, 12.871], [6.166, 9.104, 7.663], [8.04, 3.655, 7.129], [0.614, 4.104, 14.545], [10.436, 5.237, 9.681], [8.775, 8.419, 9.392], [9.86, 1.13, 8.112], [10.352, 2.351, 11.376], [4.108, 1.017, 11.556], [0.61, 2.485, 9.935], [2.357, 2.89, 5.606], [8.259, 9.871, 9.91], [7.276, 6.361, 11.077], [6.804, 4.389, 6.318], [1.346, 4.059, 13.145], [1.598, 4.3, 7.615], [6.814, 1.064, 11.348], [5.981, 8.136, 6.356], [5.316, 2.765, 10.132], [1.528, 5.65, 5.405], [5.396, 1.242, 10.576], [9.491, 1.085, 6.525], [6.129, 3.908, 9.364], [8.904, 10.156, 6.074], [3.611, 9.394, 7.851], [0.962, 7.053, 6.086], [5.644, 0.446, 20.898], [10.245, 8.178, 10.063], [7.681, 7.341, 9.86], [1.073, 10.438, 9.825], [6.583, 5.081, 10.36], [8.145, 0.1, 11.37], [3.83, 7.887, 11.234], [8.875, 8.168, 7.799], [4.966, 9.235, 8.742], [0.256, 5.11, 8.118], [3.909, 6.38, 11.793], [9.939, 5.08, 11.196], [3.306, 9.262, 6.252], [0.925, 9.083, 10.702], [5.261, 0.174, 9.405], [8.444, 2.309, 6.305], [2.235, 6.887, 24.419], [8.934, 0.498, 20.762], [2.231, 1.638, 24.422], [4.276, 9.327, 18.757], [5.733, 9.327, 24.478], [2.34, 8.114, 20.385], [3.98, 1.677, 22.468], [5.435, 4.164, 12.894], [9.234, 5.516, 22.948], [3.983, 2.93, 24.052], [0.484, 8.179, 24.05], [2.183, 4.528, 19.161], [7.482, 8.18, 24.049], [9.412, 8.483, 20.318], [0.589, 7.149, 20.398], [0.323, 0.586, 19.045], [7.482, 1.68, 22.467], [0.483, 2.929, 24.05], [0.278, 2.087, 20.334], [2.234, 9.328, 24.481], [4.283, 3.516, 15.188], [0.485, 4.401, 22.662], [0.479, 1.678, 22.466], [2.234, 4.078, 24.479], [9.232, 6.884, 24.42], [7.48, 6.929, 22.465], [7.74, 7.067, 15.433], [7.278, 2.734, 17.089], [5.731, 6.886, 24.42], [9.233, 4.075, 24.473], [2.827, 10.654, 20.779], [2.236, 0.266, 22.953], [9.099, 4.606, 19.056], [5.733, 1.637, 24.422], [5.733, 5.516, 22.949], [5.802, 1.624, 16.148], [3.83, 3.206, 18.961], [7.511, 7.397, 20.342], [4.024, 1.764, 20.396], [7.483, 9.652, 22.662], [5.733, 0.266, 22.952], [9.234, 9.324, 24.473], [5.734, 4.078, 24.476], [7.28, 1.835, 20.283], [3.981, 6.927, 22.463], [5.569, 1.488, 18.664], [5.572, 3.137, 20.777], [0.728, 6.306, 18.567], [7.279, 3.576, 19.008], [3.983, 4.4, 22.662], [3.983, 8.178, 24.05], [2.147, 2.802, 20.55], [3.986, 5.65, 19.072], [7.484, 2.93, 24.05], [3.98, 2.65, 16.958], [5.194, 10.457, 17.399], [3.983, 9.65, 22.663], [1.84, 5.56, 20.841], [5.698, 2.618, 14.163], [4.005, 5.643, 16.273], [9.235, 0.266, 22.95], [0.487, 9.652, 22.663], [2.234, 5.515, 22.949], [7.483, 4.402, 22.661], [5.589, 4.113, 17.345], [6.264, 5.675, 20.603], [7.47, 8.899, 18.639], [7.368, 3.213, 15.006], [9.266, 5.893, 20.716], [9.234, 1.634, 24.422], [0.482, 6.927, 22.465], [8.136, 1.098, 18.329], [0.353, 3.615, 18.919], [6.492, 8.581, 13.83], [3.978, 8.977, 20.531], [9.02, 3.077, 20.537], [9.264, 10.009, 18.997], [0.852, 7.546, 16.829], [10.188, 8.823, 17.794], [-0.207, 6.423, 15.995], [9.319, 3.594, 11.453], [3.465, 0.752, 16.929], [1.001, 8.795, 15.337], [2.909, 4.367, 13.078], [7.086, 7.585, 17.087], [6.29, 9.186, 16.242], [8.792, 4.074, 17.05], [5.444, 4.514, 19.362], [2.66, 7.03, 16.641], [10.264, 0.769, 14.514], [5.322, 0.524, 13.771], [5.711, 8.221, 20.745], [5.476, 6.757, 17.128], [2.686, 4.275, 17.072], [9.056, 4.896, 14.831], [0.929, 10.095, 13.991], [7.863, 6.372, 18.509], [4.285, 8.986, 12.441]]}, "notes_on_the_results": {"known_limit": "Where our DFT code holds a lanthanide's 4f shell in the core, it uses pslibrary's PAW files with an added f projector. That projector was set by agreement with VASP, so a repeat in VASP isn't wholly independent. "}, "run_times": ["melt and quench of 2 cells with the learned potential PET-MAD, 64 runs (170 atoms): 3,091 to 5,997 s each on 4 vCPUs (AMD EPYC, Intel Xeon).", "r²SCAN relaxation in our DFT code, 128 runs (170 atoms): 136 to 836 s each on 16 vCPUs (AMD EPYC, Intel Xeon).", "HSE06 single point in our DFT code, 4 runs (170 atoms): 491 to 578 s each on 16 vCPUs (AMD EPYC)."]}